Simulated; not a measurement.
{"formula": "ZrPN3", "space_group": "C2/c", "property": "Seebeck coefficient against doping and temperature", "of": {"carriers": "electrons"}, "method": {"name": "Boltzmann equation at a constant relaxation time, on r²SCAN's bands with spin–orbit coupling", "program": "The DFT code and BoltzTraP2 26.3.1", "known_error": "In our only tests with gaps over 1 eV in r²SCAN, on three oxides and TiCoSb, whose gaps reach 2.2 eV, it fell short of all 14 measured coefficients, typically by a third."}, "notes": ["BoltzTraP2 interpolated the bands from 330 k-points that symmetry leaves distinct, and misses further points near the edges by about 1 meV.", "Each mass is that of one parabolic band with as many electrons and the same conductivity or Seebeck coefficient.", "The values without an axis are for grains of all orientations side by side. In so low a symmetry the axes are the conductivity's principal ones, which are found anew at each doping and temperature.", "While one sign of carrier conducts, the coefficient depends on how the relaxation time changes with energy, and not on its length. The second set of values has scattering in proportion to the density of states, which in doped crystals missed measurements by more, nearly always falling short, and sometimes had the wrong sign.", "The highest power factor is sought among the dopings of 10¹⁷ to 10²¹ per cm³ that give the coefficient the carriers' own sign, and leave the Fermi level within 0.5 eV of the gap.", "Doping only moves the Fermi level in the static crystal's bands, which is crude at 10²¹ per cm³. Phonon drag and polarons are left out, and whether the crystal can be so doped or so heated isn't calculated.", "The remaining notes are on the crystal's structure and ground state.", "The gap in r²SCAN is typically 20 to 30% too narrow, by our tests."], "values": {"net_doping_per_cm3": [1e+18, 1e+19, 1e+20, 1e+21], "seebeck_coefficient_microvolt_per_K": {"300 K": [-578, -382, -201, -52], "600 K": [-670, -472, -276, -93], "900 K": [-709, -511, -313, -121]}, "seebeck_coefficient_with_scattering_by_density_of_states_microvolt_per_K": {"300 K": [-495, -300, -130, -42], "600 K": [-612, -415, -227, -75], "900 K": [-668, -470, -276, -97]}, "seebeck_coefficient_by_axis_microvolt_per_K": {"best conducting": {"300 K": [-580, -383, -202, -46], "600 K": [-666, -468, -272, -86], "900 K": [-704, -505, -308, -115]}, "second": {"300 K": [-577, -380, -198, -59], "600 K": [-672, -474, -279, -100], "900 K": [-714, -516, -318, -125]}, "third": {"300 K": [-577, -381, -202, -59], "600 K": [-676, -478, -284, -101], "900 K": [-718, -520, -323, -131]}}, "conductivity_over_relaxation_time_1e18_per_ohm_m_s": {"300 K": [0.031, 0.31, 2.9, 24], "600 K": [0.027, 0.27, 2.6, 22], "900 K": [0.023, 0.23, 2.3, 20]}, "conductivity_over_relaxation_time_by_axis_1e18_per_ohm_m_s": {"best conducting": {"300 K": [0.05, 0.49, 4.8, 38], "600 K": [0.043, 0.43, 4.2, 34], "900 K": [0.037, 0.37, 3.6, 30]}, "second": {"300 K": [0.028, 0.28, 2.7, 22], "600 K": [0.024, 0.24, 2.4, 21], "900 K": [0.022, 0.22, 2.1, 19]}, "third": {"300 K": [0.014, 0.14, 1.4, 12], "600 K": [0.013, 0.13, 1.3, 11], "900 K": [0.012, 0.12, 1.2, 10]}}, "fermi_level_above_the_conduction_band_bottom_eV": {"300 K": [-0.1, -0.04, 0.03, 0.16], "600 K": [-0.27, -0.15, -0.03, 0.15], "900 K": [-0.46, -0.28, -0.1, 0.13]}, "conductivity_mass_in_electron_masses": {"300 K": [0.92, 0.92, 0.96, 1.2], "600 K": [1.1, 1.1, 1.1, 1.3], "900 K": [1.2, 1.2, 1.2, 1.4]}, "seebeck_mass_in_electron_masses": {"300 K": [1.9, 1.9, 2.1, 1.8], "600 K": [2.0, 2.0, 2.0, 1.7], "900 K": [1.8, 1.8, 1.8, 1.5]}, "highest_power_factor_over_relaxation_time_1e10_W_per_m_K2_s": {"300 K": 14, "600 K": 26, "900 K": 34}, "doping_at_that_power_factor_per_cm3": {"300 K": 3e+20, "600 K": 4e+20, "900 K": 5e+20}, "seebeck_coefficient_at_that_power_factor_microvolt_per_K": {"300 K": -137, "600 K": -170, "900 K": -181}, "gap_of_these_bands_eV": 2.39}, "structure": {"cell": {"a": 9.821, "b": 8.862, "c": 5.261, "beta": 105.36}, "sites": [["Zr", "4e", 0, 0.1034, 0.25], ["Zr", "4e", 0, 0.6739, 0.25], ["P", "8f", 0.2097, 0.4079, 0.2533], ["N", "8f", 0.1211, 0.1043, 0.6561], ["N", "8f", 0.1285, 0.2578, 0.1343], ["N", "8f", 0.1435, 0.4698, 0.5002]], "relaxed_in": "r²SCAN", "starting_structure": "a calculated one from the Alexandria database"}, "ground_state": {"method": "r²SCAN", "program": "dft", "energy_above_hull_meV_per_atom": 0, "magnetic_order": "none"}, "notes_on_the_results": {"notes": ["The bands have a gap of 2.39 eV, against a gap of 2.39 eV without spin–orbit coupling.", "Within 0.3 eV of their bottom, the conduction bands have minima at a point near k = (0.15, 0.02, −0.42) (2 valleys). Here k is in the reciprocal axes of the conventional cell. Valleys with a barrier of under 15 meV between them count as one."]}, "run_times": {"this_property": ["r²SCAN+SOC single point with band energies, 3 runs (20 atoms, 48 k-points): from 17 s (bands at 55 k-points) to 1.7 min (bands at 209 k-points) on 16 vCPUs, summing to 2.4 min.", "BoltzTraP2, band interpolation and Boltzmann transport (20 atoms, 12 bands, 330 irreducible k-points): 7 s on 4 vCPUs (AMD EPYC).", "BoltzTraP2, band interpolation and search for valleys (20 atoms, 12 bands, 330 irreducible k-points): 4 s on 4 vCPUs (AMD EPYC).", "Together these used 39 vCPU-minutes."]}}